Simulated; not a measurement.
{"formula": "Mg2ZnIrO6", "space_group": "R3", "property": "magnetic ground state among collinear orders", "method": {"name": "r²SCAN", "program": "dft", "known_error": "On insulators without a U in our tests, it told rightly whether a magnet has a net moment or is an antiferromagnet in 124 of 135, missed measured ordered moments by 0.4 μB on average, and gave an order to 9 of 22 that really have none. Its competing phases and elements may have used any of our builds. Put on one zero, their energies agreed within 0.13 meV per atom in nine of ten, but about one magnetic run in fifty ended in another state."}, "notes": ["The moments are spins alone, and a site's is that within a sphere whose radius is about 0.4 of its atom's shortest bond. That holds only a third to three quarters of a 4d or 5d ion's spin.", "A label such as O1 counts that element's sites, in the structure's order.", "The values with spin–orbit coupling rest on a further run, with no atom moved and the spins started along c. All the others leave it out.", "With spin–orbit coupling a gap in r²SCAN is usually too narrow, so it needn't be nearer the real one than the gap without.", "The magnetic orders were compared without spin–orbit coupling, which is strong on Ir, and can change which is lowest."], "caution": "Some of these results are doubtful; see the notes after them.", "structure": {"cell": {"a": 5.132, "c": 13.807}, "sites": [["Mg", "3a", 0, 0, 0], ["Mg", "3a", 0, 0, 0.4936], ["Zn", "3a", 0, 0, 0.2154], ["Ir", "3a", 0, 0, 0.6955], ["O", "9b", 0, 0.7052, 0.6043], ["O", "9b", 0.0289, 0.3341, 0.7652]], "relaxed_in": "r²SCAN", "starting_structure": "a calculated one from the Alexandria database"}, "values": {"magnetic_order": "antiferromagnetic", "net_moment_μB_per_formula_unit": 0.0, "site_moments_μB": {"Ir": [1.09, -1.09], "O1": [0.08, -0.08], "O2": [0.23, -0.23]}, "with_spin_orbit": {"sizes_of_spin_moments_μB": {"Ir": 1.02, "O": {"from": 0.06, "to": 0.23}}}, "without_it_on_the_same_k_points": {"sizes_of_spin_moments_μB": {"Ir": 1.09, "O": {"from": 0.07, "to": 0.24}}}, "list_of_orders": [{"order": "the ground state's order (spins opposed in 2/3 of the Ir–Ir pairs at 5.13 Å and 2/3 at 5.48 Å)", "energy_meV_per_magnetic_atom": -42}, {"order": "spins opposed in 2/3 of the Ir–Ir pairs at 5.13 Å and 1/3 at 5.48 Å", "energy_meV_per_magnetic_atom": -39}, {"order": "spins opposed in none of the Ir–Ir pairs at 5.13 Å and all at 5.48 Å", "energy_meV_per_magnetic_atom": -9.3}, {"order": "parallel spins", "energy_meV_per_magnetic_atom": 0}]}, "ground_state": {"method": "r²SCAN", "program": "dft", "energy_above_hull_meV_per_atom": 38}, "notes_on_the_results": {"notes": ["By their coarse meshes of k-points, the list's energies can be several meV off.", "The magnetic order is undecided, since the states that were compared may fill their orbitals differently. The values are for the one that ends lowest. Spins are opposed in 2/3 of the Ir–Ir pairs at 5.13 Å and in 2/3 at 5.47 Å. The spins form alternating (012) layers, 3.7 Å apart.", "This is the lowest state found from five collinear starts. The list's distances and energies, per Ir, are from rougher runs with fewer k-points, on the structure relaxed from parallel spins. With the two compared states relaxed and with the full k-points, this state lies 43 meV per Ir below parallel spins. The list leaves out the state without moments, which lies at +469.", "This order drops a symmetry axis through the Ir ions, whose partly filled d level can then take a filling of its orbitals that parallel spins may have missed. So its difference from parallel spins may not be a coupling of the spins, and the order is in doubt.", "Without a U, the gap in r²SCAN of a compound with moments on an open d shell can be several times too narrow."]}}